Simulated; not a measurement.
{"formula": "CuMnGaS3", "space_group": "Cm", "property": "refractive index and optical absorption", "method": {"name": "r²SCAN by independent particles, moved to HSE06's gap, without excitons, local fields, phonons or spin–orbit coupling", "program": "dft", "known_error": "We have no test on magnets, and in our tests on 54 other crystals with direct gaps over 1.2 eV, it missed the refractive index measured below the gap by 3% on average."}, "notes": ["In a magnet one shift for all transitions is crude, and those within an ion's own shell, which colour many such crystals, are missing.", "The onsets share the error of HSE06's gap. In our tests on 44 magnetic insulators of 3d metals, HSE06 missed the measured gap, mostly an edge of absorption, by 0.7 eV on average, and was usually too wide.", "The remaining notes are on the crystal's structure and ground state.", "r²SCAN can choose the wrong magnetic order, or give one to a crystal that really has none."], "caution": "Some of these results are doubtful; see the notes after them.", "structure": {"cell": {"a": 12.643, "b": 3.772, "c": 5.437, "beta": 115.43}, "sites": [["Cu", "2a", 0, 0, 0], ["Mn", "2a", 0.3341, 0, 0.3293], ["Ga", "2a", 0.6611, 0, 0.6416], ["S", "2a", 0.1595, 0, 0.8954], ["S", "2a", 0.5026, 0, 0.2397], ["S", "2a", 0.8321, 0, 0.5958]], "relaxed_in": "r²SCAN", "starting_structure": "a calculated one, made by putting other elements into a structure from the Materials Project or the Crystallography Open Database and relaxing it with the learned potential PET-OMat"}, "values": {"refractive_index_at_long_wavelengths": 2.53, "electronic_permittivity": 6.41, "refractive_index_at_589_nm": 2.8, "refractive_index_at_589_nm_by_polarisation": {"nearly perpendicular to the bc plane": 2.76, "at 45° from b": 2.81, "at 45° from c": 2.82}, "birefringence_at_long_wavelengths": 0.057, "birefringence_at_589_nm": 0.061, "abbe_number": null, "onset_of_direct_absorption_at_1_per_μm_eV": 2.24, "onset_above_band_gap_eV": 0.19, "onset_of_direct_absorption_at_10_per_μm_eV": 3.01, "direct_absorption_at_589_nm_per_μm": 0.48, "efficiency_of_an_ideal_solar_cell_0.5_μm_thick_by_direct_absorption_percent": 17.3}, "ground_state": {"method": "r²SCAN", "program": "dft", "energy_above_hull_meV_per_atom": 23, "magnetic_order": "antiferromagnetic"}, "notes_on_the_results": {"notes": ["Every transition is moved up by 0.83 eV, which makes the least direct gap 2.07 eV, as in HSE06. That is also its band gap, to within 0.02 eV.", "The transition across r²SCAN's least direct gap is weak: its Kane energy 2|p|²/m is 0.51 eV, as a mean over polarisations. The first transition at that point whose mean Kane energy is 1 eV or more lies 0.39 eV higher.", "Some polarisation reaches 1 per μm at 2.09 eV, and at 2.45 eV all of them do, a spread of 0.36 eV. The first polarisation lies at 3° from b and the last at 39° from c, 87° apart.", "Up to 9 eV, the mean ε₂, smoothed, has peaks of 6.3 at 3.8 eV and 8.3 at 6.9 eV.", "Light of 589 nm lies above the direct gap, so the index there is the real part of a complex one, which we haven't tested and which can change fast with the wavelength. The mean index rises by 0.2298 from 656 to 486 nm, for an Abbe number of 7.8, which doesn't count, since the crystal absorbs at or near those wavelengths.", "Sunlight (AM1.5G) offers 13.5 mA/cm² above the band gap of 2.05 eV, of which a film 500 nm thick on a mirror, with no reflection at its front, absorbs 10.8. With only the radiative loss of a perfect absorber with that gap, a film's efficiency would be 17.3%.", "The remaining notes are on the crystal's structure and ground state.", "Without a U, the gap in r²SCAN of a compound with moments on an open d shell can be several times too narrow."]}, "run_times": {"this_property": ["HSE06 single point with band energies (12 atoms, 48 k-points, bands at 5 k-points, spin-polarised): 1.7 min on 16 vCPUs (Intel Xeon).", "r²SCAN single point with independent-particle optics, 2 runs (12 atoms, 192 k-points, spin-polarised): 67 s (1 k-point for the optics, 28 empty bands) and 14 min (56 empty bands) on 16 vCPUs (AMD EPYC).", "Together these used 4.5 vCPU-hours."]}}